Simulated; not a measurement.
{"formula": "YVO4", "space_group": "I4_1/a", "property": "point defect", "of": {"defect": "interstitial V"}, "method": {"name": "HSE06 supercell at one k-point, with the atoms held where r²SCAN left them after a search in PBEsol, and corrected for its size", "program": "VASP 6.6.1, with our DFT code for the band gap and the permittivities, and pydefect 0.10.1 for the correction", "known_error": "This sort of defect wasn't checked systematically, but donors' levels deeper than 0.1 eV were 0.3 eV from measured ones on average, and anion vacancies' 0.5 eV."}, "notes": ["Charges from +5 to −1 were calculated, in a supercell of 60 atoms whose images lie 9.7 Å apart. There, at one mean-value k-point, away from Γ, VASP relaxed 32 defect structures with PBEsol, and then, with r²SCAN, the best at each charge that the defect held. A relaxation stops, often at its first step in the second functional, once it is predicted to gain under 4 meV more in the first or 8 meV in the second, and that gain is counted. One that runs out of steps may have up to 50 meV left. The size correction (after Kumagai and Oba) uses a static permittivity of 12.0 to 17.4 by axis.", "Only its likeliest places were calculated, so a lower one may have been missed. Only the nearest neighbours are listed, so longer bonds may be left out.", "The remaining notes are on the crystal's structure and ground state.", "A real form can lie above another if it is made at high pressure or temperature. DFT can also misrank two forms, as r²SCAN puts rutile above anatase, and hcp Co above bcc.", "In our tests on thirteen oxides of pentavalent V, the gap in r²SCAN was from 13% narrower than the measured one to 30% wider, and more often wider."], "caution": "Some of these results are doubtful; see the notes after them.", "structure": {"origin_choice": 2, "cell": {"a": 5.028, "c": 11.203}, "sites": [["Y", "4a", 0, 0.25, 0.125], ["V", "4b", 0, 0.25, 0.625], ["O", "16f", 0.1446, 0.0034, 0.2946]], "relaxed_in": "r²SCAN", "starting_structure": "a calculated one from the Materials Project"}, "values": {"host_band_gap_eV": 4.4, "stable_charges": [5, 4, 3, 2, 0, -1], "further_charges_may_be_stable": true, "transition_levels": [{"charges": "+5/+4", "above_valence_band_eV": 0.48, "below_conduction_band_eV": 3.92}, {"charges": "+4/+3", "above_valence_band_eV": 0.97, "below_conduction_band_eV": 3.43}, {"charges": "+3/+2", "above_valence_band_eV": 1.96, "below_conduction_band_eV": 2.43}, {"charges": "+2/0", "above_valence_band_eV": 2.44, "below_conduction_band_eV": 1.96}, {"charges": "0/-1", "above_valence_band_eV": 3.8, "below_conduction_band_eV": 0.6}]}, "ground_state": {"method": "r²SCAN", "program": "our DFT code", "energy_above_hull_meV_per_atom": 24, "magnetic_order": "none"}, "notes_on_the_results": {"notes": ["VASP then ran HSE06 on seven of the defect's structures and on the perfect cell, with the atoms held. Those are the states that were stable in r²SCAN or might become so, and the hybrid hasn't tested any other charge. The valence-band top is the perfect cell's highest level, moved by r²SCAN's step from its k-point to the true top, and the gap of 4.4 eV is HSE06's by our DFT code.", "As the Fermi level rises through the gap, the defect's charge goes from +5 to +4, then +3, then +2, then 0, then −1. (+5/+4) lies 0.48 eV above the valence-band top and 3.92 eV below the conduction-band bottom. (+4/+3) lies 0.97 eV above the valence-band top and 3.43 eV below the conduction-band bottom. (+3/+2) lies 1.96 eV above the valence-band top and 2.43 eV below the conduction-band bottom. (+2/0) lies 2.44 eV above the valence-band top and 1.96 eV below the conduction-band bottom. It takes more than one electron at once, but there the charge +1 lies 0.08 eV higher, so near that a negative U isn't shown. (0/−1) lies 3.80 eV above the valence-band top and 0.60 eV below the conduction-band bottom.", "Counting from the valence-band top, the study from r²SCAN's energies, in the same gap, has (+5/+4) at 0.77 eV; (+4/+3) at 1.27 eV; (+3/+2) at 2.18 eV; (+2/+1) at 2.68 eV; (+1/0) at 3.09 eV; (0/−1) at 3.72 eV.", "At a charge of +3, with two unpaired electrons and 91% of the atoms' spin on two V, it has 6 O at 1.81 to 2.09 Å. At a charge of +2, with one unpaired electron and 90% of the atoms' spin on two V, it has 6 O at 1.89 to 2.04 Å. At a charge of +4, with one unpaired electron and 70% of the atoms' spin on one V, it has 6 O at 1.86 to 1.93 Å. At a charge of +5, it has 6 O at 1.77 to 2.02 Å. At a charge of 0, with three unpaired electrons and 94% of the atoms' spin on four V, it has 6 O at 1.88 to 2.07 Å.", "At a charge of +1, HSE06 leaves a force of 1.9 eV/Å, net of any in the perfect cell, on an atom of a localised state that misses being stable by 0.08 eV, so that state might gain up to some tenths of an eV by relaxing.", "Where V has a partly filled d or f shell, its levels are less sure, since its structures and spins are r²SCAN's, and a hybrid too can misplace such a shell. At a charge of +5 the correction for the cell's size is 4.2 eV. It takes the charge as a point, and hasn't been tested here at so high a charge, so what rests on that state is less sure than usual.", "In the study in r²SCAN, the last electron at a charge of −1 is bound hardly more deeply, if at all, than one that traps itself in the perfect crystal, which gains 0.64 eV with its self-interaction avoided. So it may belong or pass to the host, and that charge may not be stable. In such a compound of V, HSE06's gap may be too wide as well as too narrow, and the levels' depths err with it.", "The remaining notes are on the crystal's structure and ground state.", "The crystal lies 24 meV per atom above another structure of this formula, a measured one (COD 9009764) in space group I4_1/amd."]}, "run_times": {"this_property": ["Our DFT code, r²SCAN single point (12 atoms, 75 k-points): 4 s on 4 vCPUs (Intel Xeon 6975P-C).", "Our DFT code, HSE06 single point with band energies (12 atoms, 32 k-points, bands at 2 k-points): 19 s on 16 vCPUs (Intel Xeon).", "Our DFT code, r²SCAN single point with band energies (12 atoms, 128 k-points, bands at 4 k-points): 6 s on 4 vCPUs (AMD EPYC).", "Our DFT code, r²SCAN DFPT Γ-point phonons, permittivity and Born charges with their ground state (12 atoms, 75 k-points, further k-points of its own for the field's response): 27 s on 4 vCPUs (Intel Xeon 6975P-C).", "pydefect, finite-size charge corrections, 44 runs: 2 to 4 s each on 4 vCPUs (AMD EPYC), summing to 1.8 min.", "Its runs, timed or not, include those on the perfect crystal, and the semilocal search for the defect's structures."]}}